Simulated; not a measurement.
{"formula": "CsPaSe3", "space_group": "Pm-3m", "property": "spin–orbit splittings at the band edges", "method": {"name": "r²SCAN with spin–orbit coupling", "program": "dft", "known_error": "In our tests on 11 semiconductors with no atom heavier than tellurium, r²SCAN's split-off energies were typically 5% under the measured ones (in Carrier and Wei, arXiv:cond-mat/0403409), while its gaps are usually too narrow, and its spin splittings have had only one test against measurement (Sakano et al., arXiv:1205.3005)."}, "notes": ["The bands, and so the gap, were made self-consistent with spin–orbit coupling, with no atom moved.", "The crystal has an inversion, which with time reversal keeps every level twofold, so no band's spins are split.", "The remaining notes are on the crystal's structure and ground state.", "Few compounds of Pa have been made, so a missing competing phase is likelier than usual.", "With spin–orbit coupling a gap in r²SCAN+rVV10 is usually too narrow, so it needn't be nearer the real one than the gap without."], "caution": "The crystal's structure or ground state is in some doubt; see the notes after the results.", "values": {"r²SCAN_gap_without_the_coupling_eV": 1.08, "r²SCAN_gap_with_the_coupling_eV": 0.74, "valence_top_at": "R", "conduction_bottom_at": "R", "valence_split_off_energy_eV": 0.21, "valence_spin_splitting_meV": 0, "valence_spin_splitting_coefficient_α_eV_Å": 0, "conduction_spin_splitting_meV": 0, "conduction_spin_splitting_coefficient_α_eV_Å": 0}, "structure": {"cell": {"a": 5.495}, "sites": [["Cs", "1a", 0, 0, 0], ["Pa", "1b", 0.5, 0.5, 0.5], ["Se", "3c", 0, 0.5, 0.5]], "relaxed_in": "r²SCAN+rVV10", "starting_structure": "a calculated one from the Open Quantum Materials Database"}, "ground_state": {"method": "r²SCAN+rVV10", "program": "dft", "energy_above_hull_meV_per_atom": 0, "magnetic_order": "none"}, "notes_on_the_results": {"notes": ["Without the coupling, the valence edge at R is a threefold level. With it, the edge there is fourfold, counting spins, and a twofold level lies 210 meV lower, which is the split-off energy.", "Without the coupling, the conduction edge at R is a threefold level. With it, the second pair of levels there lies under 1 meV higher than the first, and the third 34 meV higher. The closest fit to one threefold level has a split-off energy of 34 meV, with the reverse of the coupling's sign in p orbitals. That doesn't count as a value, since without the coupling another level lies only 42 meV beyond it, and may be among those pairs.", "The remaining notes are on the crystal's structure and ground state.", "At its size, the gap in r²SCAN+rVV10 is typically 20 to 40% too narrow, by our tests, and can be under half the real one."]}, "run_times": {"this_property": ["r²SCAN single point, 2 runs (5 atoms): 5 s (54 k-points) and 5 s (256 k-points) on 4 vCPUs (Intel Xeon).", "r²SCAN single point with band energies, 2 runs (5 atoms, 54 k-points): 4 s (bands at 9 k-points) and 12 s (bands at 36 k-points) on 4 vCPUs (Intel Xeon).", "r²SCAN+SOC single point with band energies (5 atoms, 54 k-points, with a search for the band edges over many further k-points): 5 s on 16 vCPUs (AMD EPYC).", "Together these used 3.1 vCPU-minutes."]}}